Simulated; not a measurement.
{"formula": "SrCu2Zn10", "space_group": "Fmmm", "property": "Bader charges", "method": {"name": "r²SCAN, with Bader's analysis of the density", "program": "our DFT code", "known_error": "In our tests on over 100 crystals, our DFT code's and VASP's mean charges of an element differed by 0.01 e in the median, and by about 0.3 e at most, in perchlorates, where our DFT code's match a calculation with all the electrons."}, "notes": ["Sites are numbered by element in the order of the structure's list, and are given only where an element's atoms differ by 0.05 e or more.", "A Bader charge is not an oxidation state: in a salt it's usually smaller, and in an alloy it also counts how the atoms share the space.", "Our own script averages the atoms' charges, and gives any maximum of the density on a bond between two like atoms of a non-metal or metalloid to those atoms.", "Electrons between the atoms, as in an electride, count as an atom's unless the density has a maximum there."], "values": {"mean_charges_e": {"Sr": 1.29, "Cu": -0.27, "Zn": -0.08}, "charges_of_unlike_sites_e": {"Zn1": -0.16, "Zn2": -0.1, "Zn3": -0.01}, "mean_basin_volumes_Å3": {"Sr": 17.5, "Cu": 14.0, "Zn": 15.4}}, "structure": {"cell": {"a": 4.97, "b": 12.638, "c": 12.73}, "sites": [["Sr", "4a", 0, 0, 0], ["Cu", "8d", 0.25, 0, 0.25], ["Zn", "8e", 0.25, 0.25, 0], ["Zn", "16m", 0, 0.1119, 0.3818], ["Zn", "16m", 0, 0.1739, 0.1805]], "relaxed_in": "r²SCAN", "starting_structure": "a calculated one from the Alexandria database"}, "ground_state": {"method": "r²SCAN", "program": "our DFT code", "energy_above_hull_meV_per_atom": 71, "magnetic_order": "none"}, "run_times": {"this_property": ["Our DFT code, r²SCAN single point with Bader charges (13 atoms, 500 k-points): 16 s on 16 vCPUs (Intel Xeon)."]}}